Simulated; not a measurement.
{"formula": "Ba2SrTe2", "space_group": "P4/mbm", "property": "Bader charges", "method": {"name": "r²SCAN+rVV10, with Bader's analysis of the density", "program": "our DFT code", "known_error": "In our tests on over 100 crystals, our DFT code's and VASP's mean charges of an element differed by 0.01 e in the median, and by about 0.3 e at most, in perchlorates, where our DFT code's match a calculation with all the electrons."}, "notes": ["A Bader charge is not an oxidation state: in a salt it's usually smaller, and in an alloy it also counts how the atoms share the space.", "Our own script averages the atoms' charges, and gives any maximum of the density on a bond between two like atoms of a non-metal or metalloid to those atoms.", "Electrons between the atoms, as in an electride, count as an atom's unless the density has a maximum there.", "The values leave out spin–orbit coupling."], "values": {"mean_charges_e": {"Ba": 1.19, "Sr": 0.61, "Te": -1.5}, "mean_basin_volumes_Å3": {"Ba": 31.4, "Sr": 37.4, "Te": 49.5}}, "structure": {"cell": {"a": 9.113, "c": 4.797}, "sites": [["Ba", "4g", 0.1507, 0.6507, 0], ["Sr", "2b", 0, 0, 0.5], ["Te", "4h", 0.3444, 0.8444, 0.5]], "relaxed_in": "r²SCAN+rVV10", "starting_structure": "a calculated one from the Alexandria database"}, "ground_state": {"method": "r²SCAN+rVV10", "program": "our DFT code", "energy_above_hull_meV_per_atom": 47, "magnetic_order": "none"}, "run_times": {"this_property": ["Our DFT code, r²SCAN+rVV10 single point with Bader charges (10 atoms, 216 k-points): 40 s on 4 vCPUs (AMD EPYC)."]}}